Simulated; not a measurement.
{"material": "amorphous Zr₃₇Y₃₃La₃₀ oxide", "family": "amorphous high-κ oxides", "design": {"base": "Zr", "second": "Y", "second_percent": 33, "third": "La", "third_percent": 30, "fourth": null, "fourth_percent": 0, "nitrogen": 0}, "nominal_atomic_percent": {"La": 11.17, "O": 62.76, "Y": 12.29, "Zr": 13.78}, "method": "One cell of this glass, which learned potentials quenched from the melt and DFT then relaxed. One cell's values scatter about the glass's. Springs kept the hot anions from pairing. So fast a quench leaves more disorder than a real glass has, and the composition may really crystallise or unmix. VASP then calculated the cells in r²SCAN+rVV10 at one k-point, without spin. A cell counts as relaxed if no force is over 0.15 eV/Å. A learned potential proposes how the ions follow a strain or a field, and directions in which it slides are pinned. That can leave one cell's modulus a fifth too high. The moduli are Voigt's averages, an upper bound. Neighbours are counted within 1.32 times the cation's usual distance to its three nearest anions, and their means are over the cations. The mean bond length averages each kind of bond's median. The formation energy is from the elements' crystals and molecules, whose runs had their own cutoff and k-meshes, with no correction. The electrons' responses are plain r²SCAN's. The spectrum is of independent electrons on a finer mesh, with the empty bands raised by HSE06's shift. Tauc's line is fitted where α is 30,000 to 200,000 per cm, and no gap is given where it ends well below the cells' lowest transitions. The index is at 633 nm, from ε∞ in a finite field, with that spectrum's dispersion.", "check_against_measurements": {"summary": "Against measurements on dense films and bulk glasses of oxides and oxynitrides, this method's mean error, and its root-mean-square error in a change, were: density 1% low and 5% (45 cases); Young's modulus 18% low and 21% (29 cases); index 1% high and 3% (34 cases); dielectric constant κ 3% low and 37% (76 cases); Tauc gap 13% low and 23% (31 cases, and 1 with no value). Over amorphous materials of all sorts, they were 1% high and 2% for 50 bond lengths, and 1% high and 13% for 53 coordination numbers. No formation energy or thermal conductivity was compared.", "properties": {"density": {"bar": "met", "least_change_taken_as_resolved": "12%"}, "Young's modulus": {"bar": "missed, with an error in a change of 21% (23% among films), against a bar of 11% and 64% for predicting no change", "least_change_taken_as_resolved": "26%"}, "refractive index": {"bar": "missed, with an error in a change of 4.1% among films, against a bar of 3.5% and 19% for predicting no change", "least_change_taken_as_resolved": "7%"}, "dielectric constant κ": {"bar": "missed, with an error in a change of 37% (45% among films), against a bar of 15% and 90% for predicting no change", "least_change_taken_as_resolved": "57%"}, "Tauc gap": {"bar": "missed, with an error in a change of 23%, against a bar of 9% and 39% for predicting no change", "least_change_taken_as_resolved": "26%"}, "mean bond length": {"bar": "missed, with an error in a change of 2.7% among films, against a bar of 2% and 22% for predicting no change", "least_change_taken_as_resolved": "4%"}, "mean coordination number": {"bar": "missed, with an error in a change of 13% (15% among films), against a bar of 10% and 69% for predicting no change", "least_change_taken_as_resolved": "17%"}}}, "known_limit": "In the comparison with measurements, five of nine films with much La or Zr had a calculated κ of 1.6 to 1.8 times the measured one, though two of LaLuO₃ had a third too little. So a rise in κ that comes from adding either may not be real.", "atoms_in_the_cell": {"La": 12, "O": 64, "Y": 12, "Zr": 14}, "density_g_per_cm3": 5.763, "youngs_modulus_gpa": 135.082, "mean_coordination": 6.737, "mean_bond_length_angstrom": 2.318, "formation_energy_ev_per_atom": -3.776, "static_dielectric_constant": 23.484, "refractive_index": 2.098, "tauc_gap_ev": 5.211, "bulk_modulus_gpa": 124.09, "shear_modulus_gpa": 51.223, "electronic_dielectric_constant": 4.264, "hse06_gap_between_levels_at_gamma_ev": 5.167, "failures": [], "structure_from_the_learned_potential": {"cubic_cell_side_angstrom": 11.322, "positions_angstrom": {"La": [[8.356, 10.67, 6.699], [6.694, 3.329, 0.007], [4.735, 0.211, 0.112], [8.324, 10.828, 0.336], [4.725, 8.388, 2.289], [11.185, 1.927, 6.161], [0.369, 9.396, 6.003], [6.368, 0.12, 3.537], [4.305, 3.243, 2.721], [4.826, 5.26, 8.334], [1.004, 5.802, 8.211], [11.296, 5.842, 0.372]], "O": [[7.352, 9.516, 5.043], [8.597, 1.998, 1.13], [2.856, 1.432, 0.858], [4.596, 7.784, 11.274], [4.359, 1.285, 4.041], [10.152, 9.831, 10.483], [6.706, 1.066, 9.902], [4.343, 9.852, 4.272], [0.396, 10.166, 1.778], [10.414, 3.901, 1.496], [4.413, 3.99, 10.497], [7.7, 1.902, 4.1], [1.523, 10.212, 9.951], [9.33, 6.278, 10.33], [6.073, 10.279, 1.535], [0.134, 1.383, 1.569], [9.451, 1.001, 10.185], [8.494, 4.418, 4.419], [9.803, 0.976, 7.789], [3.028, 9.918, 0.779], [5.722, 1.841, 1.479], [7.716, 8.606, 7.927], [4.268, 0.26, 6.93], [5.236, 7.547, 7.471], [9.858, 7.463, 1.636], [0.352, 7.55, 9.726], [4.058, 9.584, 9.371], [8.87, 3.564, 10.108], [2.951, 6.596, 9.505], [2.509, 3.893, 8.224], [6.989, 7.665, 2.314], [2.634, 9.578, 6.594], [7.199, 5.597, 6.938], [10.265, 9.554, 7.896], [10.749, 9.101, 3.946], [0.66, 1.318, 10.359], [7.686, 4.677, 1.723], [2.128, 4.199, 0.986], [4.825, 3.383, 6.775], [3.528, 1.14, 9.419], [9.701, 6.412, 7.879], [7.161, 1.383, 7.076], [0.56, 4.332, 6.047], [1.961, 7.284, 0.802], [0.464, 5.714, 3.056], [1.333, 11.149, 4.322], [0.288, 4.007, 10.216], [10.128, 11.259, 5.291], [9.058, 3.639, 7.319], [2.993, 5.871, 6.319], [2.213, 1.833, 5.921], [2.349, 7.663, 4.015], [4.86, 5.664, 2.091], [0.991, 0.11, 7.616], [8.501, 7.039, 4.936], [8.903, 10.729, 2.607], [5.631, 7.239, 4.763], [2.481, 4.064, 4.158], [6.716, 3.541, 8.733], [5.685, 4.014, 4.275], [7.819, 8.637, 10.638], [6.681, 6.081, 9.848], [10.568, 2.255, 3.818], [0.297, 6.947, 5.978]], "Y": [[7.048, 3.327, 5.816], [9.766, 5.496, 5.875], [0.875, 3.389, 2.651], [2.35, 2.932, 10.335], [0.668, 8.122, 2.487], [5.942, 8.277, 9.465], [6.708, 5.719, 3.499], [8.704, 8.591, 3.383], [7.909, 6.774, 0.583], [3.848, 7.976, 5.724], [3.652, 5.725, 0.344], [5.268, 1.75, 8.195]], "Zr": [[8.344, 2.084, 8.711], [3.225, 0.048, 5.077], [9.653, 8.177, 9.364], [10.406, 2.528, 11.264], [2.901, 3.619, 6.21], [2.584, 8.432, 10.517], [1.535, 5.919, 4.721], [10.96, 11.161, 9.16], [10.785, 11.319, 3.282], [2.876, 10.866, 8.264], [8.3, 5.175, 8.783], [8.824, 3.079, 2.872], [1.461, 0.017, 0.553], [7.01, 7.562, 6.252]]}}, "structure_relaxed_by_dft": {"cubic_cell_side_angstrom": 11.32, "positions_angstrom": {"La": [[8.358, 10.673, 6.68], [6.691, 3.332, 0.013], [4.723, 0.204, 0.112], [8.319, 10.836, 0.344], [4.718, 8.377, 2.292], [11.189, 1.923, 6.156], [0.377, 9.396, 5.996], [6.368, 0.121, 3.519], [4.292, 3.234, 2.702], [4.831, 5.259, 8.329], [1.026, 5.815, 8.202], [11.283, 5.839, 0.389]], "O": [[7.339, 9.494, 5.046], [8.609, 1.995, 1.124], [2.856, 1.432, 0.879], [4.603, 7.779, 11.285], [4.355, 1.291, 4.042], [10.149, 9.829, 10.48], [6.701, 1.078, 9.927], [4.34, 9.853, 4.27], [0.369, 10.168, 1.761], [10.415, 3.9, 1.505], [4.418, 3.973, 10.494], [7.686, 1.908, 4.102], [1.516, 10.214, 9.946], [9.331, 6.276, 10.338], [6.07, 10.262, 1.524], [0.134, 1.388, 1.568], [9.451, 1.0, 10.176], [8.485, 4.414, 4.422], [9.801, 0.969, 7.778], [3.005, 9.901, 0.787], [5.734, 1.826, 1.484], [7.712, 8.62, 7.911], [4.273, 0.261, 6.937], [5.239, 7.557, 7.466], [9.849, 7.472, 1.636], [0.377, 7.56, 9.732], [4.05, 9.585, 9.386], [8.867, 3.566, 10.114], [2.976, 6.59, 9.509], [2.521, 3.894, 8.22], [6.988, 7.657, 2.318], [2.635, 9.583, 6.592], [7.213, 5.598, 6.929], [10.267, 9.549, 7.888], [10.742, 9.114, 3.938], [0.657, 1.321, 10.358], [7.702, 4.667, 1.72], [2.14, 4.193, 0.998], [4.836, 3.375, 6.785], [3.522, 1.14, 9.427], [9.708, 6.409, 7.884], [7.159, 1.374, 7.093], [0.562, 4.334, 6.049], [1.965, 7.274, 0.817], [0.449, 5.722, 3.061], [1.332, 11.171, 4.301], [0.286, 4.005, 10.22], [10.12, 11.26, 5.283], [9.065, 3.631, 7.326], [3.003, 5.871, 6.311], [2.22, 1.834, 5.94], [2.343, 7.666, 4.018], [4.908, 5.619, 2.045], [0.996, 0.107, 7.613], [8.502, 7.031, 4.925], [8.883, 10.733, 2.612], [5.618, 7.231, 4.75], [2.471, 4.068, 4.155], [6.723, 3.547, 8.727], [5.661, 4.019, 4.286], [7.822, 8.634, 10.618], [6.679, 6.08, 9.85], [10.563, 2.256, 3.816], [0.306, 6.952, 5.989]], "Y": [[7.037, 3.324, 5.815], [9.768, 5.492, 5.876], [0.872, 3.385, 2.657], [2.351, 2.938, 10.332], [0.667, 8.136, 2.486], [5.932, 8.282, 9.469], [6.71, 5.706, 3.503], [8.698, 8.585, 3.374], [7.884, 6.776, 0.576], [3.851, 7.978, 5.73], [3.655, 5.724, 0.333], [5.267, 1.751, 8.213]], "Zr": [[8.352, 2.083, 8.704], [3.223, 0.055, 5.076], [9.653, 8.181, 9.362], [10.4, 2.529, 11.26], [2.916, 3.62, 6.204], [2.565, 8.433, 10.522], [1.534, 5.92, 4.718], [10.959, 11.158, 9.155], [10.777, 0.005, 3.277], [2.872, 10.865, 8.264], [8.302, 5.175, 8.786], [8.819, 3.082, 2.869], [1.454, 0.021, 0.556], [7.01, 7.572, 6.239]]}}, "run_times": ["melt and quench on the learned potential PET-MAD-S 1.6 (with VASP's single points, to correct its pressure), 6 runs (102 atoms): 6,459 to 11,105 s each on 4 vCPUs (AMD EPYC).", "r²SCAN+rVV10 relaxation in VASP, 6 runs (102 atoms): 510 to 1,519 s each on 16 vCPUs (AMD EPYC, Intel Xeon).", "r²SCAN response to a field in VASP, 4 runs (102 atoms): 1,687 to 3,052 s each on 16 vCPUs (AMD EPYC, Intel Xeon).", "r²SCAN+rVV10 force constants in VASP, 4 runs (102 atoms): 654 to 1,166 s each on 16 vCPUs (AMD EPYC, Intel Xeon).", "r²SCAN+rVV10 elastic constants in VASP, 6 runs (102 atoms): 1,091 to 1,703 s each on 16 vCPUs (AMD EPYC, Intel Xeon).", "HSE06 levels in VASP, 4 runs (102 atoms): 421 to 681 s each on 16 vCPUs (AMD EPYC, Intel Xeon).", "r²SCAN optical spectrum in VASP, 4 runs (102 atoms): 972 to 1,238 s each on 16 vCPUs (AMD EPYC)."]}